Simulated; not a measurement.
{"formula": "CuMgF6", "space_group": "P312", "property": "Bader charges", "method": {"name": "r²SCAN, with Bader's analysis of the density", "program": "our DFT code", "known_error": "In our tests on over 100 crystals, our DFT code's and VASP's mean charges of an element differed by 0.01 e in the median, and by about 0.3 e at most, in perchlorates, where our DFT code's match a calculation with all the electrons."}, "notes": ["Sites are numbered by element in the order of the structure's list, and are given only where an element's atoms differ by 0.05 e or more.", "A range is over the atoms of one site, which the magnetic order or its distortion makes unlike.", "A Bader charge is not an oxidation state: in a salt it's usually smaller, and in an alloy it also counts how the atoms share the space.", "Our own script averages the atoms' charges, and gives any maximum of the density on a bond between two like atoms of a non-metal or metalloid to those atoms.", "The remaining notes are on the crystal's structure and ground state.", "r²SCAN can choose the wrong magnetic order, or give one to a crystal that really has none."], "caution": "The crystal's structure or ground state is in some doubt; see the notes after the results.", "structure": {"cell": {"a": 4.725, "c": 4.505}, "sites": [["Cu", "1a", 0, 0, 0], ["Mg", "1d", "1/3", "2/3", 0.5], ["F", "6l", 0.0008, 0.3137, 0.2362]], "relaxed_in": "r²SCAN", "starting_structure": "a calculated one from the Alexandria database"}, "values": {"mean_charges_e": {"Cu": 1.87, "Mg": 1.81, "F": -0.61}, "charges_of_unlike_sites_e": {"F": {"from": -0.64, "to": -0.56}}, "mean_basin_volumes_Å3": {"Cu": 6.3, "Mg": 4.7, "F": 12.7}}, "ground_state": {"method": "r²SCAN", "program": "our DFT code", "energy_above_hull_meV_per_atom": 103, "magnetic_order": "ferromagnetic"}, "notes_on_the_results": {"notes": ["The remaining notes are on the crystal's structure and ground state.", "A distortion to a lower symmetry strains the crystal by up to 2.1% and shifts atoms by up to 0.06 Å, which is averaged out in the structure that is given.", "Without a U, the gap in r²SCAN of a compound with moments on an open d shell can be several times too narrow."]}, "run_times": {"this_property": ["Our DFT code, r²SCAN single point with Bader charges (16 atoms, 768 k-points, spin-polarised): 1.8 min on 16 vCPUs (AMD EPYC)."]}}